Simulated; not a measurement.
{"formula": "BiCuOSe", "space_group": "P4/nmm", "property": "point defect", "of": {"defect": "N on O's site"}, "method": {"name": "r²SCAN supercell at one k-point, searched from several starting structures in PBEsol, relaxed in VASP, given its energies by single points in our DFT code, corrected for its size, and set against HSE06's band edges", "program": "VASP 6.6.1 for the supercells' structures, with our DFT code for their energies, our DFT code for the band edges and the permittivity, and pydefect 0.10.1 for the correction", "known_error": "Twenty-four acceptors' levels were 0.26 eV from measured ones on average, and mostly too deep; formation energies were 0.5 eV off for Schottky and Frenkel pairs, nearly all in halides, and a like calculation of neutral oxygen vacancies was 0.8 eV off. All those tests but the oxygen vacancies' had VASP's energies for the supercells, and not our DFT code's. The cells weren't relaxed again in our DFT code, which would usually change the energies only slightly."}, "notes": ["Charges from +1 to −1 were calculated, in a supercell of 64 atoms whose images lie 11.1 Å apart. There, at one mean-value k-point, away from Γ, VASP relaxed ten defect structures with PBEsol, and then, with r²SCAN, the best at each charge that the defect held. A relaxation stops, often at its first step in the second functional, once it is predicted to gain under 4 meV more in the first or 8 meV in the second, and that gain is counted. One that runs out of steps may have up to 50 meV left. The size correction (after Kumagai and Oba) uses a static permittivity of 40 to 136 by axis.", "N₂ and O₂ are taken as no richer than at 1000 K and 1 bar, and all else is at 0 K.", "Only the nearest neighbours are listed, so longer bonds may be left out.", "The remaining notes are on the crystal's structure and ground state.", "The ground state's two gaps alone don't show whether spin–orbit coupling has inverted the bands.", "r²SCAN puts Cu's and Ag's filled d levels too high, so such a compound's gap is typically 0.6 to 1.1 eV too narrow, and can close.", "With spin–orbit coupling a gap in r²SCAN is usually too narrow, unless the bands are inverted, so it needn't be nearer the real one than the gap without."], "caution": "Some of these results are doubtful; see the notes after them.", "values": {"host_band_gap_eV": 1.13, "stable_charges": [0, -1], "transition_levels": [{"charges": "0/-1", "above_valence_band_eV": 0.0, "below_conduction_band_eV": 1.13, "kind": "shallow acceptor"}], "formation_energy_with_fermi_level_at_valence_band_top_eV": {"0": 2.52, "-1": 2.53}, "formation_energy_with_fermi_level_in_mid_gap_eV": 1.96, "growth_for_these_energies": {"favours_the_defect": "most", "chemical_potentials_from_elements_at_0_K_eV": {"N": -1.03, "O": -2.09}, "in_equilibrium_with": ["elemental Cu", "N₂ gas at 1000 K and 1 bar", "solid Bi₂O₂Se from the Materials Project", "solid Bi₂Se₃ from the Materials Project"]}}, "structure": {"origin_choice": 2, "cell": {"a": 3.916, "c": 9.035}, "sites": [["Bi", "2c", 0.25, 0.25, 0.3612], ["Cu", "2a", 0.75, 0.25, 0], ["O", "2b", 0.75, 0.25, 0.5], ["Se", "2c", 0.25, 0.25, 0.8276]], "relaxed_in": "r²SCAN", "starting_structure": "a calculated one from the Materials Project"}, "ground_state": {"method": "r²SCAN", "program": "our DFT code", "energy_above_hull_meV_per_atom": 0, "magnetic_order": "none"}, "notes_on_the_results": {"notes": ["Aligned by the mean electrostatic potential, HSE06's valence-band top lies 0.55 eV below r²SCAN's, and its conduction-band bottom 0.05 eV above r²SCAN's, whose gap is 0.54 eV with the supercell's settings. These values leave out spin–orbit coupling, which narrows the ground state's gap by 0.35 eV. Unless it is said below, a deep level stays put while those edges move, so its depth changes by that edge's shift.", "The formation energies and levels are from single points in our DFT code with r²SCAN, at the same k-point, on the structures that VASP relaxed: the perfect cell's and the defect's at charges of +1, 0 and −1. The elements' energies are our DFT code's too, as the chemical potentials are. The structures, the spins, the orbitals that decide which states count and the band masses are VASP's. So are r²SCAN's own gap and band edges above.", "The level (0/−1) is shallow: no deeper state of its hole was found by a search that began in PBEsol, and a hydrogen-like model with a calculated band mass of 0.61 free-electron masses binds it by under 0.01 eV.", "At a charge of −1, it has 4 Bi at 2.26 Å and 4 O at 2.81 Å, where O had 4 Bi at 2.33 Å and 4 O at 2.77 Å.", "With the Fermi level at the valence-band top, the formation energy is 4.68 eV at a charge of +1. By these runs that charge is never stable, and in a larger cell the defect may not keep it."]}, "run_times": {"this_property": ["Our DFT code, r²SCAN single point (8 atoms, 64 k-points): 7 s on 4 vCPUs (Intel Xeon).", "Our DFT code, r²SCAN single point, 5 runs: from 6 s (8 atoms, 256 k-points) to 82 s (64 atoms, 1 k-point, spin-polarised) on 4 vCPUs (Intel Xeon), summing to 3.8 min.", "Our DFT code, HSE06 single point with band energies (8 atoms, 147 k-points, bands at 6 k-points): 1.7 min on 16 vCPUs (Intel Xeon).", "Our DFT code, r²SCAN single point with band energies (8 atoms, 128 k-points, bands at 4 k-points): 8 s on 4 vCPUs (Intel Xeon).", "Our DFT code, r²SCAN DFPT Γ-point phonons, permittivity and Born charges with their ground state (8 atoms, 256 k-points, 1,014-point k-mesh for the density and further k-points of its own for the field's response): 2.1 min on 4 vCPUs (AMD EPYC 9R45).", "Our DFT code, r²SCAN DFPT Γ-point phonons with their ground state (8 atoms, 1,152 k-points): 6 s on one H100 GPU.", "pydefect, finite-size charge corrections, 9 runs: 2 to 3 s each on 4 vCPUs (AMD EPYC), summing to 20 s.", "Its runs, timed or not, include those on the perfect crystal, and any on an element, but not those behind its hull of competing phases."]}}